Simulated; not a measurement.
{"formula": "La6PTe5", "space_group": "C2/m", "property": "Bader charges", "method": {"name": "r²SCAN+rVV10, with Bader's analysis of the density", "program": "our DFT code", "known_error": "In our tests on over 100 crystals, our DFT code's and VASP's mean charges of an element differed by 0.01 e in the median, and by about 0.3 e at most, in perchlorates, where our DFT code's match a calculation with all the electrons."}, "notes": ["A Bader charge is not an oxidation state: in a salt it's usually smaller, and in an alloy it also counts how the atoms share the space.", "Our own script averages the atoms' charges, and gives any maximum of the density on a bond between two like atoms of a non-metal or metalloid to those atoms.", "Electrons between the atoms, as in an electride, count as an atom's unless the density has a maximum there.", "The values leave out spin–orbit coupling."], "values": {"mean_charges_e": {"La": 1.52, "P": -2.04, "Te": -1.41}, "mean_basin_volumes_Å3": {"La": 24.5, "P": 33.6, "Te": 42.4}}, "structure": {"cell": {"a": 7.844, "b": 13.559, "c": 7.827, "beta": 109.39}, "sites": [["La", "4i", 0.2278, 0, 0.7632], ["La", "8j", 0.2302, 0.154, 0.2307], ["P", "2a", 0, 0, 0], ["Te", "2d", 0, 0.5, 0.5], ["Te", "4g", 0, 0.335, 0], ["Te", "4h", 0, 0.1749, 0.5]], "relaxed_in": "r²SCAN+rVV10", "starting_structure": "a calculated one from the Alexandria database"}, "ground_state": {"method": "r²SCAN+rVV10", "program": "our DFT code", "energy_above_hull_meV_per_atom": 0, "magnetic_order": "none"}, "run_times": {"this_property": ["Our DFT code, r²SCAN+rVV10 single point with Bader charges (12 atoms, 294 k-points): 33 s on 16 vCPUs (AMD EPYC)."]}}